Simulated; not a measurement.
{"formula": "Ta2O5", "space_group": "C2/m", "property": "band gap", "method": {"name": "HSE06, without phonons or spin–orbit coupling, but for the values that name the coupling", "program": "dft", "known_error": "In our tests on 25 oxides of early transition metals to which it gave 2 to 4 eV, HSE06 missed the measured gap, mostly an edge of absorption, by 0.4 eV on average, and was usually too wide."}, "notes": ["HSE06's band edges were sought on its k-mesh, at points where the ground state's bands lie at or near their edges, and where its own levels pointed to a narrower gap. So a place that symmetry doesn't fix is usually taken from those bands, and is only rough.", "The change that spin–orbit coupling makes to the gap is from HSE06 made self-consistent with it.", "Coordinates of k are in the reciprocal axes of the conventional cell."], "caution": "The crystal's structure or ground state is in some doubt; see the notes after the results.", "structure": {"cell": {"a": 12.996, "b": 3.836, "c": 3.879, "beta": 90.36}, "sites": [["Ta", "4i", 0.1459, 0, 0.0296], ["O", "2a", 0, 0, 0], ["O", "4i", 0.1491, 0, 0.5081], ["O", "4i", 0.3148, 0, 0.9983]], "relaxed_in": "r²SCAN", "starting_structure": "a calculated one from the Open Quantum Materials Database"}, "values": {"band_gap_eV": 3.83, "gap_type": "indirect", "valence_top_at": "zone-boundary point k = (0.5, 0.5, −0.5)", "conduction_bottom_at": "zone-boundary point k = (1, 0, 0)", "least_direct_gap_eV": 4.64, "least_direct_gap_at": "near k = (0.5, 0, 0)", "band_gap_with_spin_orbit_eV": 3.8, "least_direct_gap_with_spin_orbit_eV": 4.59}, "measured": ["Measured on Ta2O5 (phase not stated): band gap 4.0 eV (n-type).", "Measured on Ta2O5 (Amm2): band gap 4.0 eV (powder, diffuse reflectance).", "Measured on Ta2O5 (phase not stated): band gap 4.0 eV (approximate)."], "ground_state": {"method": "r²SCAN", "program": "dft", "energy_above_hull_meV_per_atom": 14, "band_gap_eV": 2.84, "band_gap_with_spin_orbit_eV": 2.81, "magnetic_order": "none"}, "notes_on_the_results": {"notes": ["The remaining notes are on the crystal's structure and ground state.", "The crystal lies 14 meV per atom above another structure of this formula, one built by analogy with a form of Nb₂O₅, in space group C2/c."]}, "run_times": {"this_property": ["HSE06 single point with band energies, 2 runs (7 atoms): 6 s (36 k-points, bands at 1 k-point) and 13 s (100 k-points, bands at 6 k-points) on 16 vCPUs (AMD EPYC).", "HSE06+SOC single point with band energies (7 atoms, 36 k-points, bands at 1 k-point): 23 s on 16 vCPUs (AMD EPYC).", "Together these used 11 vCPU-minutes."]}}